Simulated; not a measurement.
{"formula": "BaSrMnSe3", "space_group": "Cmcm", "property": "lattice thermal conductivity", "of": {"temperature_K": 300}, "method": {"name": "harmonic phonons by finite displacements in r²SCAN+rVV10", "program": "Our DFT code for the forces and phonopy 4.13 for the interpolation, with our own scripts for the force constants and sums", "known_error": "In our tests of r²SCAN, 11 of 136 crystals with a measured structure had an imaginary mode, and in 7 crystals whose lowest mode was at 20i to 73i cm⁻¹, VASP's lay within 9 cm⁻¹ of it."}, "notes": ["Its magnetic state has less symmetry than its space group, as has any distortion that comes with it, which can split modes, and where it makes two kinds of one named point, the softer is listed.", "Wavevectors q are in the reciprocal axes of the conventional cell. After ≡ comes the shortest equivalent one.", "The remaining notes are on the crystal's structure and ground state.", "Without a U, the gap in r²SCAN+rVV10 of a compound with moments on an open d shell can be several times too narrow.", "r²SCAN+rVV10 can choose the wrong magnetic order, or give one to a crystal that really has none."], "structure": {"cell": {"a": 4.349, "b": 14.098, "c": 11.598}, "sites": [["Ba", "4c", 0, 0.2516, 0.25], ["Sr", "4a", 0, 0, 0], ["Mn", "4c", 0, 0.5329, 0.25], ["Se", "4c", 0, 0.931, 0.25], ["Se", "8f", 0, 0.3592, 0.5796]], "relaxed_in": "r²SCAN+rVV10", "starting_structure": "a calculated one from the Open Quantum Materials Database"}, "values": {"conductivity_W_per_m_K": null}, "ground_state": {"method": "r²SCAN+rVV10", "program": "our DFT code", "energy_above_hull_meV_per_atom": 41, "magnetic_order": "antiferromagnetic"}, "notes_on_the_results": {"notes": ["No conductivity was calculated, since the Boltzmann equation needs every phonon to be real.", "There are imaginary modes at 1 of the 8 wavevectors that were calculated. The lowest calculated mode is 30i cm⁻¹ at the zone-boundary point q = (1, 0, 0) ≡ (0, 1, 0). It has 47% of its kinetic energy on Ba, 35% on Se and 14% on Sr, and moves the atoms mostly along c. Ba moves furthest. So the crystal would distort at 0 K, unless zero-point motion prevents it. Heat can make such a structure stable, which harmonic phonons can't show.", "The remaining notes are on the crystal's structure and ground state.", "Another structure of this formula, one from OQMD in space group Pnma, lies 29 meV per atom below the crystal."]}, "run_times": {"this_property": ["Our DFT code, r²SCAN+rVV10 single point, 97 runs (spin-polarised): from 26 s (24 atoms, 40 k-points) to 2.9 min (48 atoms, 20 k-points) on 16 vCPUs, summing to 2.0 h.", "Our DFT code, PBEsol+U single point (24 atoms, 12 k-points, spin-polarised): 32 s on 4 vCPUs (Intel Xeon).", "Our DFT code, PBEsol+U single point (24 atoms, 60 k-points, spin-polarised): 22 s on 16 vCPUs (Intel Xeon).", "Our DFT code, PBEsol+U relaxation (24 atoms, 12 k-points, spin-polarised, 5 steps): 26 s on 16 vCPUs (Intel Xeon).", "Our DFT code, PBEsol+U single point with band energies, 3 runs (24 atoms, 60 k-points, spin-polarised): from 33 s (bands at 21 k-points) to 73 s (bands at 69 k-points) on 16 vCPUs (Intel Xeon), summing to 2.6 min.", "Our DFT code, PBEsol+U DFPT permittivity and Born charges with their ground state (24 atoms, 24 k-points, further k-points of its own for the field's response, spin-polarised): 1.9 min on 16 vCPUs (AMD EPYC).", "phonopy, phonon spectrum and thermal properties from given force constants (12 atoms): 2 s on 4 vCPUs (AMD EPYC).", "phonopy, phonon density of states from given force constants (12 atoms): 1 s on 4 vCPUs (AMD EPYC).", "Together these used 33 vCPU-hours."]}}